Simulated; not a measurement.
{"material": "amorphous Zn₆₂In₁₇Ge₁₅Ga₆ oxide", "nominal_atomic_percent": {"Ga": 2.65, "Ge": 6.62, "In": 7.51, "O": 55.85, "Zn": 27.37}, "how_its_cells_were_made": "The learned potential PET-MAD-S 1.6 cooled 6 melts of about 99 atoms (starting temperature 2400 to 3000 K) at 53 to 67 K/ps, with its pressure corrected to DFT's, to 45% of their starting temperature, and then to 300 K in a few ps. VASP, in r²SCAN+rVV10 without spin, then relaxed each glass's atoms and volume at 0 K. Springs kept the hot anions from pairing. So fast a quench leaves more disorder than a real glass has, and the composition may really crystallise or unmix.", "cell": "Number 5 of 6. One cell's values scatter about the glass's.", "atoms_in_the_cell": {"Ga": 3, "Ge": 6, "In": 7, "O": 54, "Zn": 27}, "structure": {"method": "A learned potential's quench, last relaxed in r²SCAN+rVV10 by our DFT code.", "cubic_cell_side_angstrom": 10.572, "positions_angstrom": {"Ga": [[4.4, 6.17, 9.82], [10.04, 4.0, 5.98], [0.24, 8.99, 5.22]], "Ge": [[0.51, 2.84, 8.95], [2.33, 4.44, 4.82], [2.37, 10.26, 3.19], [6.91, 2.97, 5.41], [7.69, 5.96, 0.76], [2.44, 6.4, 6.89]], "In": [[4.63, 4.74, 2.12], [1.43, 5.26, 0.49], [8.88, 0.44, 6.19], [4.44, 4.17, 7.32], [10.38, 6.23, 3.02], [5.79, 10.17, 4.05], [1.6, 1.52, 5.88]], "O": [[5.33, 1.17, 2.89], [6.54, 9.03, 2.46], [6.49, 3.55, 3.81], [3.1, 3.17, 6.02], [1.64, 8.85, 4.0], [7.17, 8.83, 10.15], [4.85, 2.39, 8.43], [7.79, 4.41, 1.63], [0.44, 4.55, 9.35], [7.72, 0.56, 7.87], [0.18, 2.59, 7.25], [1.27, 5.22, 6.28], [4.3, 7.94, 10.32], [3.44, 3.77, 3.55], [8.64, 6.9, 1.92], [5.82, 1.57, 5.57], [8.99, 2.06, 2.4], [2.31, 0.24, 7.37], [10.29, 7.8, 9.24], [8.6, 2.54, 5.65], [4.82, 8.75, 5.24], [3.05, 5.82, 8.42], [7.59, 9.76, 5.07], [0.01, 4.37, 1.65], [8.28, 6.05, 9.71], [9.4, 4.81, 4.31], [0.87, 3.21, 4.73], [7.05, 1.06, 0.58], [5.54, 5.09, 8.89], [9.45, 9.49, 1.86], [10.16, 9.44, 6.88], [5.31, 3.1, 1.1], [3.05, 0.61, 4.52], [10.04, 1.88, 10.05], [1.24, 9.74, 10.16], [1.09, 7.13, 1.46], [9.15, 5.22, 7.07], [2.04, 8.09, 6.85], [10.55, 0.34, 4.78], [9.71, 7.67, 4.53], [1.34, 0.75, 2.23], [2.01, 2.27, 9.67], [4.15, 0.14, 10.23], [6.43, 4.2, 6.55], [1.73, 5.76, 3.75], [7.82, 3.35, 9.51], [3.43, 9.3, 2.17], [4.38, 6.68, 2.93], [3.41, 5.19, 0.48], [7.04, 6.68, 4.43], [5.13, 9.81, 7.65], [3.75, 5.8, 5.79], [5.94, 6.16, 0.84], [7.49, 7.48, 7.3]], "Zn": [[8.32, 8.07, 8.9], [1.09, 0.94, 0.33], [5.89, 1.04, 7.5], [6.46, 8.85, 6.56], [5.02, 1.12, 0.98], [9.11, 3.31, 0.63], [5.27, 7.89, 1.6], [4.3, 2.2, 4.23], [9.96, 0.46, 2.84], [3.35, 1.16, 8.77], [5.13, 6.87, 4.73], [5.9, 3.34, 9.89], [7.48, 4.86, 8.2], [3.52, 9.48, 6.53], [5.5, 9.39, 9.5], [8.46, 6.7, 5.85], [8.06, 1.41, 9.51], [7.0, 2.37, 2.17], [7.61, 5.12, 3.5], [8.07, 8.25, 3.43], [0.87, 9.21, 8.29], [10.5, 8.49, 0.56], [10.01, 6.03, 8.61], [10.2, 3.25, 3.23], [7.72, 9.89, 1.07], [2.95, 9.24, 0.23], [2.57, 7.36, 2.9]]}}, "density": {"method": "The volume that VASP's r²SCAN+rVV10 gave after the learned potential's quench.", "known_error": "It was 4% from the measured density (root mean square) in 45 oxide glasses and dense films.", "g_per_cm3": 5.73}, "thermal_conductivity": {"method": "Calculated by the harmonic theory of Allen and Feldman, in r²SCAN+rVV10 without spin, by our plane-wave PAW DFT code. That relaxed the cell's atoms again at its volume, to 0.003 eV/Å, and found its force constants by perturbation theory, at 500 eV and Γ. They were interpolated to 4×4×4 wavevectors, with the long-ranged forces of the Born charges. A mode's diffusivity sums its couplings to the others by the heat flux, and we gave that sum's delta function a Gaussian's standard deviation of 1 meV, which is four spacings of the lower half of the modes. The modes have Bose–Einstein statistics, and the structure is frozen at every temperature. Anharmonicity, the long free paths of sound waves, any electrons' heat and a film's interfaces are left out.", "known_error": "It usually reads low, and it failed its check on films. For about 55 bulk oxide glasses at room temperature, it gave a median 0.8 of the measured value, and 0.65 to 1.1 for eight in ten. About a quarter of those were measured as diffusivities, which we multiplied by our own heat capacities. For 19 oxide and nitride films the median was 0.8 too, but that range was 0.5 to 1.6, and it predicted the changes between one laboratory's films no better than assuming none. In–Zn and In–Ga–Zn oxides read 0.45 to 0.75, and no oxide of Hf or Zr could be checked. Other temperatures are nearly unchecked, and the cold values can be much lower still, as Si₃N₄'s was at 100 K.", "at_300_k_w_per_m_k": 0.773, "along_x_y_and_z_at_300_k_w_per_m_k": [0.759, 0.727, 0.831], "by_temperature_w_per_m_k": {"100 K": 0.467, "150 K": 0.596, "200 K": 0.679, "250 K": 0.735, "300 K": 0.773, "400 K": 0.818, "500 K": 0.843, "600 K": 0.857}}, "dielectric_response": {"method": "Perturbation theory in r²SCAN+rVV10 by our DFT code, on a shifted 2×2×2 mesh, with the ions' part from the harmonic modes at Γ. One soft mode can dominate that part in a cell.", "known_error": "These weren't themselves checked against measurements. In 356 oxide cells both constants were a median 2% above those of a method in VASP, whose static constant erred by about 25% against measured oxides. That one was 1.6 to 1.8 times too high for five of nine films with much La or Zr, and only 0.4 to 0.6 of the four highest measured constants, those of Nb₂O₅, SrTa₂O₆, LaLuO₃ and a bismuth borate.", "electronic_dielectric_constant": 4.06, "static_dielectric_constant": 12.9, "mean_born_charges_e": {"Ga": 3.13, "Ge": 3.35, "In": 3.2, "O": -2.03, "Zn": 2.13}}, "run_times": ["r²SCAN+rVV10 relaxation, perturbation theory with a field and Allen–Feldman sums in our DFT code (97 atoms): 539 s on 16 vCPUs (AMD EPYC)."]}